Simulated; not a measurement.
{"formula": "MgCdSe2", "space_group": "Cm", "property": "orbital make-up of the electronic states", "method": {"name": "r²SCAN+rVV10, with Löwdin's projections of the states", "program": "our DFT code", "known_error": "In our tests on 61 crystals, our DFT code and VASP agreed within 0.05 eV on a centre and 1 point on a share nine times in ten, but another choice of orbitals often changes a share by 10 to 60% of itself, and typically moves a centre by 0.1 eV, or by 0.3 for an early metal's d and 0.7 for a metal's p."}, "notes": ["Our DFT code projects the states on free atoms' orbitals, made orthogonal by Löwdin's method, and our own script averages over energy, so counts and shares are approximate.", "A shell's centre is the mean energy of the middle 80% of its filled states, over all its element's atoms, and its marks are the means around their 10% and 90% points. Its count includes its share of the bonds, so a formally empty shell has one too.", "In our tests against measurement (in arXiv:1505.05245 and arXiv:2007.11150), r²SCAN put the d states of Zn and Cd 1.6 to 3.2 eV too high.", "Energies are from the valence-band top, and states are counted down to −17 eV. A shell may have gaps between its marks, so its centre is a mean and needn't be a level. Weight in a distant band can pull a mark far out, and the centre too.", "The shares of the highest filled and the lowest empty state are means over any states that are degenerate with them. Those within 0.3 eV can differ, since a flatter band nearby can outweigh that state.", "These states are calculated without spin–orbit coupling, which would split Se 4p.", "The remaining notes are on the crystal's structure and ground state.", "The gap in r²SCAN+rVV10 is typically 20 to 30% too narrow, by our tests."], "caution": "Some of these results are doubtful; see the notes after them.", "structure": {"cell": {"a": 14.108, "b": 4.259, "c": 7.348, "beta": 100.14}, "sites": [["Mg", "2a", 0, 0, 0], ["Mg", "2a", 0.2521, 0, 0.752], ["Cd", "2a", 0.5024, 0, 0.5028], ["Cd", "2a", 0.7501, 0, 0.2446], ["Se", "2a", 0.068, 0, 0.6984], ["Se", "2a", 0.312, 0, 0.4428], ["Se", "2a", 0.5593, 0, 0.1789], ["Se", "2a", 0.8154, 0, 0.9283]], "relaxed_in": "r²SCAN+rVV10", "starting_structure": "a calculated one from the Alexandria database"}, "values": {"filled_shells": {"Cd 4d": {"electrons_per_atom": 10.0, "centre_eV": -7.53, "lower_mark_eV": -7.7, "upper_mark_eV": -7.3}, "Se 4p": {"electrons_per_atom": 5.3, "centre_eV": -1.71, "lower_mark_eV": -3.5, "upper_mark_eV": -0.5}}, "shares_within_0.3_eV_of_the_valence_band_top_percent": {"Se 4p": 94, "Cd 4d": 4, "the rest": 2}, "shares_within_0.3_eV_of_the_conduction_band_bottom_percent": {"Se 4p": 10, "the rest": 90}, "shares_of_the_highest_filled_state_percent": {"Se 4p": 94, "Cd 4d": 4, "the rest": 2}, "shares_of_the_lowest_empty_state_percent": {"Se 4p": 4, "the rest": 96}}, "ground_state": {"method": "r²SCAN+rVV10", "program": "our DFT code", "energy_above_hull_meV_per_atom": 13, "magnetic_order": "none"}, "notes_on_the_results": {"notes": ["The rest of the states lies in shells that aren't named, such as most elements' outer s, or in no orbital, as between the atoms. At the conduction-band bottom it is so large that the named shells are a poor description. Most metals' empty p shells aren't projected on, so their neighbours' counts and shares take in part of that weight."]}, "run_times": {"this_property": ["Our DFT code, r²SCAN+rVV10 single point with density of states (8 atoms, 144 k-points, 1,568-point k-mesh for the density of states): 57 s on 16 vCPUs (AMD EPYC)."]}}